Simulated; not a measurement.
{"formula": "Zr3Co2PtAl3", "space_group": "P-62m", "property": "relaxed structure and formation energy", "method": {"name": "r²SCAN", "program": "dft", "known_error": "On magnetic metals in our tests, it missed measured formation enthalpies by 0.08 eV per atom and volumes by 2% on average. Its competing phases and elements may have used any of our builds. Put on one zero, their energies agreed within 0.13 meV per atom in nine of ten, but about one magnetic run in fifty ended in another state."}, "notes": ["A learned potential took the relaxation's first steps, and DFT finished it. No distortion of lower symmetry was looked for, except any that an order of spins or orbitals brings, so the crystal may be unstable against one.", "The values with spin–orbit coupling rest on a further run, with no atom moved and the spins started along c. All the others leave it out.", "The hull is built from a list of measured and predicted phases of these elements, in the same method. Most of those were relaxed by a learned potential and then loosely by DFT, which in a few left the potential's cell as it was.", "In our tests the cohesive energies of 22 transition metals missed by 0.4 eV per atom on average, and a compound carries its elements' errors in proportion.", "The states at the Fermi level are averaged over about 0.1 eV.", "The formation energy is relative to ω-Zr (lower in r²SCAN than its usual form), ferromagnetic fcc Co (lower in r²SCAN than its usual form), fcc Pt and fcc Al.", "Our list of phases has no other structure of this formula, so none was compared.", "r²SCAN puts the magnetic metals Cr, Fe and Co too low in energy beside many of their compounds, so one that has been made can seem unstable, most of all where that element is among its competing phases. In our tests, the formation energies of CoSb, Co₂P, Zr₂Co, HfCo₂, FeGe, FeSi and Cr₃Si lay about 0.1 to 0.2 eV per atom above measured ones, but those of Pt's alloys with Cr or Fe (CrPt₃, FePt, FePt₃ and Fe₃Pt) lay about as far below.", "r²SCAN can give a metal moments that are too large, or that the real one lacks, and can choose the wrong order."], "structure": {"cell": {"a": 7.068, "c": 3.441}, "sites": [["Zr", "3f", 0.4091, 0, 0], ["Co", "2d", "1/3", "2/3", 0.5], ["Pt", "1a", 0, 0, 0], ["Al", "3g", 0.7352, 0, 0.5]], "relaxed_in": "r²SCAN", "before_relaxation": {"source": "a calculated one from the Open Quantum Materials Database", "space_group": "P-62m", "cell": {"a": 6.96, "c": 3.545}, "sites": [["Zr", "3f", 0.4147, 0, 0], ["Co", "2d", "1/3", "2/3", 0.5], ["Pt", "1a", 0, 0, 0], ["Al", "3g", 0.7374, 0, 0.5]]}}, "values": {"formation_energy_eV_per_atom": -0.712, "energy_above_hull_meV_per_atom": 19, "cohesive_energy_eV_per_atom": 5.49, "band_gap_eV": 0.0, "states_at_fermi_level_per_eV_per_atom": 0.5, "unenhanced_sommerfeld_coefficient_mJ_per_K2_per_mol_of_atoms": 1.19, "density_g_per_cm3": 7.45, "volume_Å3_per_atom": 16.54, "magnetic_order": "antiferromagnetic", "kind_of_order_is_decided_in_this_method": true, "net_moment_μB_per_formula_unit": 0.0, "formation_energy_with_spin_orbit_eV_per_atom": -0.711, "band_gap_with_spin_orbit_eV": 0.0, "states_at_fermi_level_with_spin_orbit_per_eV_per_atom": 0.52, "dimensions_of_bonding": 3, "is_polar": false, "nearest_neighbours_Å": {"Pt–Al": 2.54, "Co–Al": 2.63, "Zr–Co": 2.75}, "neighbours": {"Zr": "4 Co at 2.75 Å, 6 Al (2 at 2.88 and 4 at 3.07 Å), 1 Pt at 2.89 Å and 2 Zr at 3.44 Å", "Co": "3 Al at 2.63 Å and 6 Zr at 2.75 Å", "Pt": "6 Al at 2.54 Å and 3 Zr at 2.89 Å", "Al": "2 Pt at 2.54 Å, 2 Co at 2.63 Å and 6 Zr (2 at 2.88 and 4 at 3.07 Å)"}, "shortest_distances_of_other_pairs_Å": {"Al–Al": 3.24, "Co–Co": 3.44, "Pt–Pt": 3.44}, "lowest_mixture_of_other_formulas": [{"formula": "Co2ZrAl", "space_group": "Fm-3m", "share_of_atoms": 0.444, "formation_energy_eV_per_atom": -0.513, "structure_is_from": "the Materials Project"}, {"formula": "ZrPtAl", "space_group": "P-62c", "share_of_atoms": 0.267, "formation_energy_eV_per_atom": -1.139, "structure_is_from": "the Materials Project"}, {"formula": "Zr4Al3", "space_group": "P6/mmm", "share_of_atoms": 0.156, "formation_energy_eV_per_atom": -0.512, "structure_is_from": "the Materials Project"}, {"formula": "Zr2PtAl3", "space_group": "P6_3/mmc", "share_of_atoms": 0.133, "formation_energy_eV_per_atom": -0.893, "structure_is_from": "Alexandria"}], "energy_above_that_mixture_meV_per_atom": 19}, "run_times": {"relaxation_and_ground_state": ["The learned potential PET-OMat, first guess at the structure, which DFT may not use (9 atoms): 10 s on 4 vCPUs (AMD EPYC).", "r²SCAN single point, 5 runs (9 atoms): from 12 s (432 k-points, light settings) to 36 s (686 k-points, spin-polarised) on 4 vCPUs (AMD EPYC), summing to 1.7 min.", "r²SCAN single point, 9 runs (spin-polarised): from 13 s (9 atoms, 686 k-points) to 38 s (18 atoms, 216 k-points, light settings) on 16 vCPUs (AMD EPYC), summing to 4.1 min.", "r²SCAN relaxation, 3 runs (9 atoms, spin-polarised): from 16 s (297 k-points, 5 steps) to 19 s (297 k-points, 6 steps) on 16 vCPUs (AMD EPYC), summing to 53 s.", "r²SCAN single point with band energies (9 atoms, 686 k-points, bands at 204 k-points, spin-polarised): 23 s on 16 vCPUs (AMD EPYC).", "r²SCAN single point with density of states (9 atoms, 144 k-points, 1,152-point k-mesh for the density of states, spin-polarised): 14 s on 16 vCPUs (AMD EPYC).", "r²SCAN+SOC single point with density of states (9 atoms, 144 k-points, 1,152-point k-mesh for the density of states): 27 s on 16 vCPUs (AMD EPYC).", "Together these used 1.7 vCPU-hours."]}}